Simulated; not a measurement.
{"material": "Re₂P on CdSe(0001)", "family": "metallic compounds on III–V and II–VI semiconductors", "design": {"semiconductor": "CdSe", "face": "(0001)", "contact": "Re2P"}, "name": "Re₂P on CdSe(0001)", "semiconductor": "CdSe", "semiconductor_face": "(0001)", "contact": "Re2P", "contact_structure": "relaxed from COD 9009204", "contact_space_group": "Pnma", "spin": "none, so any magnetic order is left out", "terminating_element": null, "segregated_element": null, "method": "Periodic cells of alternating semiconductor and contact, each with two interfaces and its own orientation of the contact, which takes the strain. The learned potential PET-MAD chose each cell's endings and arrangement. Our DFT code then relaxed all but the semiconductor's middle in r²SCAN (PAW, 480 eV). A barrier joins r²SCAN's Fermi level to the bulk's HSE06 band edges through the electrostatic potential in that middle, with spin–orbit coupling in the valence edge. It is the named face's, and the interface energy is the mean of that face's and the opposite one's. The interface energy is against the bulk semiconductor and the strained contact, whose strain energy is the learned potential's, at the chemical potentials given, and against the pure element for any added atoms. A relaxation has settled once its forces are under 0.12 eV/Å and the next step promises under 0.03 eV, or once they are under 0.35 eV/Å and two steps have gained under 0.03 eV.", "check_against_measurements": {"summary": "This method failed its comparison with measurements on such contacts. Against 47 published barriers of cleanly laid contacts on III–V crystals, nearly all pure metals and two on an antimony-covered face, it was 0.30 eV off (root mean square), and 0.19 eV too low on average. The difference between two contacts on one crystal was 0.22 eV off, which is worse than the 0.17 eV of predicting none, though the difference between two semiconductors under one metal did beat that. These compounds, the ordered alloys and interface energies are unchecked. So these values are this method's, and aren't known to be a real contact's.", "properties": {}}, "notes": ["on this polar face the barrier is rough, as the potential's slope in the semiconductor's middle is followed in a straight line to the face", "every interface is clean and at 0 K; the search lets the outer 3 to 4 Å of each crystal mix, which for a reactive metal can take up most or all of the contact, as that may be only 11 Å thick", "the search is short and can miss the lowest arrangement, and the barriers have no image lowering or band bending", "the k-mesh is shifted to leave out the zone's centre, so states at a band's very edge aren't sampled; a negative barrier means that the Fermi level lies in the band, and its size is rough", "VASP supplied the band edges' small steps from the k-mesh to the true extrema, and the spin–orbit shift", "the search could add or remove outer atoms, so the element that meets the contact needn't be the one that usually ends this face", "the comparison with measurements above has no II–VI crystal; in a separate one, electron barriers on ZnS, ZnTe and CdTe were nearly 0.4 eV too low"], "caution": "Some of these results are doubtful; see the notes after them.", "electron_barrier_eV": 0.01, "hole_barrier_eV": 1.41, "hse06_band_gap_eV": 1.41, "interface_energy_J_per_m2": 1.54, "values_are": "means over the cells", "cells_without_a_result": 0, "barrier_standard_error_eV": 0.26, "barrier_standard_error_is": "from these cells' scatter", "chemical_potentials_against_the_elements_eV": {"Cd": -0.76, "Se": -0.76, "Re": -0.23, "P": -0.46}, "cells": [{"contact_face": "(101)", "contact_strains_percent": [1.6, -4.7], "area_angstrom2": 98.1, "formula": "Cd48P42Re72Se48", "electron_barrier_eV": 0.48, "hole_barrier_eV": 0.94, "interface_energy_J_per_m2": 1.44, "rough_electron_barrier_at_the_opposite_face_eV": -0.1, "k_mesh": [4, 2, 1], "largest_force_eV_per_angstrom": 0.053, "relaxation_settled": true, "thickest_mixed_layer_angstrom": 0.0, "contact_atoms": 114, "contact_atoms_over_3.6_angstrom_from_the_semiconductors": 87, "structure_from_the_learned_potential": {"lattice_angstrom": [[-8.692, 0.0, 0.0], [2.173, -11.292, 0.0], [0.057, -2.214, 44.114]], "species": ["Re", "Re", "Re", "Re", "Re", "Re", "Re", "Re", "Re", "Re", "Re", "Re", "Re", "Re", "Re", "P", "P", "P", "Re", "Re", "Re", "P", "P", "P", "P", "P", "P", "Se", "Se", "Se", "Se", "Cd", "Se", "Se", "Cd", "Cd", "Cd", "Cd", "Cd", "Se", "Se", "Se", "Se", "Se", "Se", "Cd", "Cd", "Cd", "Cd", "Cd", "Cd", "Se", "Se", "Se", "Se", "Se", "Se", "Cd", "Cd", "Cd", "Cd", "Cd", "Cd", "Se", "Se", "Se", "Se", "Se", "Se", "Cd", "Cd", "Cd", "Cd", "Cd", "Cd", "Se", "Se", "Se", "Se", "Se", "Se", "Cd", "Cd", "Cd", "Cd", "Cd", "Cd", "Se", "Se", "Se", "Se", "Se", "Se", "Cd", "Cd", "Cd", "Cd", "Cd", "Cd", "Se", "Se", "Se", "Se", "Se", "Se", "Cd", "Cd", "Cd", "Cd", "Cd", "Cd", "Se", "Se", "Se", "Se", "Se", "Se", "Cd", "Cd", "Cd", "Cd", "Cd", "Cd", "P", "P", "P", "P", "P", "P", "Re", "Re", "Re", "P", "P", "P", "Re", "Re", "Re", "Re", "Re", "Re", "Re", "Re", "Re", "Re", "Re", "Re", "Re", "Re", "Re", "Re", "Re", "Re", "P", "P", "P", "Re", "Re", "Re", "P", "P", "P", "P", "P", "P", "Re", "Re", "Re", "P", "P", "P", "Re", "Re", "Re", "Re", "Re", "Re", "Re", "Re", "Re", "Re", "Re", "Re", "Re", "Re", "Re", "Re", "Re", "Re", "P", "P", "P", "Re", "Re", "Re", "P", "P", "P", "P", "P", "P", "Re", "Re", "Re", "P", "P", "P", "Re", "Re", "Re"], "cartesian_positions_angstrom": [[-3.989, -11.089, -17.449], [-1.104, -11.078, -17.43], [1.793, -11.098, -17.411], [-4.924, -2.242, -17.331], [-2.03, -2.202, -17.308], [-7.818, -2.228, -17.306], [-0.815, -6.703, -16.668], [-3.708, -6.696, -16.694], [-6.604, -6.701, -16.652], [-2.47, -9.051, -16.294], [-5.332, -9.096, -16.305], [0.446, -9.082, -16.233], [-2.181, -4.562, -15.885], [-5.004, -4.528, -15.754], [0.668, -4.551, -15.743], [-6.362, -2.521, -15.476], [-0.578, -2.451, -15.471], [-3.495, -2.49, -15.454], [-4.726, -0.368, -15.294], [-7.533, -0.411, -15.186], [-1.847, -0.375, -15.142], [-5.134, -7.089, -14.851], [0.609, -7.056, -14.827], [-2.304, -6.829, -14.779], [1.892, -9.953, -14.524], [-1.138, -9.896, -14.526], [-3.912, -9.885, -14.493], [-4.568, -4.761, -13.063], [0.096, -4.628, -13.041], [-2.202, -1.183, -12.674], [-7.004, -1.068, -12.638], [-3.94, -7.851, -12.485], [-6.518, -9.039, -12.398], [-1.42, -9.104, -12.352], [-2.284, -3.785, -12.203], [0.337, -7.055, -12.024], [-4.587, -0.32, -11.881], [-6.518, -3.562, -11.821], [-0.33, -0.114, -11.232], [-4.264, -7.532, -9.658], [-2.182, -3.809, -9.485], [0.048, -7.452, -9.359], [-4.402, -0.01, -9.26], [-6.489, -3.797, -9.23], [-0.076, 0.021, -8.733], [-6.414, -8.597, -8.423], [-0.042, -4.985, -8.398], [-2.181, -8.716, -8.439], [-4.274, -5.116, -8.442], [-6.503, -1.306, -8.368], [-2.327, -1.4, -8.377], [-6.519, -8.782, -5.757], [0.0, -5.018, -5.757], [-2.173, -8.782, -5.757], [-4.346, -5.018, -5.757], [-6.519, -1.255, -5.757], [-2.173, -1.255, -5.757], [-4.346, -7.528, -4.877], [-6.519, -3.764, -4.877], [0.0, -7.528, -4.877], [-2.173, -3.764, -4.877], [-4.346, 0.0, -4.877], [0.0, 0.0, -4.877], [-4.346, -7.528, -2.212], [-6.519, -3.764, -2.212], [0.0, -7.528, -2.212], [-2.173, -3.764, -2.212], [-4.346, 0.0, -2.212], [0.0, 0.0, -2.212], [-6.519, -8.782, -1.332], [0.0, -5.018, -1.332], [-2.173, -8.782, -1.332], [-4.346, -5.018, -1.332], [-6.519, -1.255, -1.332], [-2.173, -1.255, -1.332], [-6.519, -8.782, 1.332], [0.0, -5.018, 1.332], [-2.173, -8.782, 1.332], [-4.346, -5.018, 1.332], [-6.519, -1.255, 1.332], [-2.173, -1.255, 1.332], [-4.346, -7.528, 2.212], [-6.519, -3.764, 2.212], [0.0, -7.528, 2.212], [-2.173, -3.764, 2.212], [-4.346, 0.0, 2.212], [0.0, 0.0, 2.212], [-4.346, -7.528, 4.877], [-6.519, -3.764, 4.877], [0.0, -7.528, 4.877], [-2.173, -3.764, 4.877], [-4.346, 0.0, 4.877], [0.0, 0.0, 4.877], [-6.519, -8.782, 5.757], [0.0, -5.018, 5.757], [-2.173, -8.782, 5.757], [-4.346, -5.018, 5.757], [-6.519, -1.255, 5.757], [-2.173, -1.255, 5.757], [-6.528, -8.876, 8.403], [0.01, -4.963, 8.437], [-2.172, -8.851, 8.385], [-4.356, -4.981, 8.434], [-6.513, -1.266, 8.437], [-2.189, -1.252, 8.421], [-4.35, -7.542, 9.097], [-0.002, -7.522, 9.103], [-4.351, -0.044, 9.391], [-0.005, -0.096, 9.384], [-2.18, -3.731, 9.363], [-6.51, -3.734, 9.426], [-4.377, -7.596, 11.74], [0.005, -7.541, 11.747], [-4.342, -0.019, 12.05], [-2.19, -3.618, 12.043], [-0.012, -0.19, 12.072], [-6.496, -3.644, 12.128], [-6.554, -8.882, 12.564], [-4.312, -5.08, 12.607], [-0.027, -5.025, 12.655], [-2.175, -8.696, 12.791], [-6.462, -1.073, 13.334], [-2.228, -1.061, 13.351], [-2.052, -6.441, 14.832], [0.85, -6.41, 14.912], [-4.938, -6.405, 14.926], [-3.708, -9.628, 15.123], [-0.885, -9.628, 15.132], [-6.621, -9.487, 15.182], [-3.449, -4.71, 15.708], [-0.561, -4.712, 15.707], [-6.356, -4.717, 15.726], [-4.684, -2.586, 15.827], [-7.616, -2.59, 15.827], [-1.819, -2.624, 15.84], [-6.015, -0.552, 16.211], [-3.076, -0.548, 16.212], [-0.198, -0.513, 16.265], [-0.652, -7.279, 16.653], [-6.441, -7.318, 16.678], [-3.524, -7.287, 16.665], [-2.298, -9.699, 17.065], [0.59, -9.667, 17.056], [-5.176, -9.682, 17.064], [-6.154, -2.864, 17.717], [-0.357, -2.858, 17.724], [-3.255, -2.865, 17.733], [-4.896, -5.321, 17.872], [0.889, -5.321, 17.873], [-2.007, -5.324, 17.879], [-7.493, -0.721, 18.505], [-4.595, -0.728, 18.512], [-1.699, -0.715, 18.5], [-6.673, -10.004, 18.892], [-3.772, -10.018, 18.908], [-0.88, -10.011, 18.902], [-4.995, -7.759, 19.101], [-2.098, -7.764, 19.099], [0.799, -7.758, 19.102], [-7.668, -3.835, 19.749], [-4.767, -3.835, 19.746], [-1.871, -3.84, 19.762], [-6.416, -6.127, 19.851], [-3.516, -6.134, 19.858], [-0.625, -6.133, 19.857], [-0.389, -2.189, 20.512], [-6.183, -2.191, 20.509], [-3.286, -2.191, 20.514], [-5.245, -11.27, 20.808], [-2.343, -11.272, 20.806], [0.555, -11.269, 20.807], [-6.581, -9.205, 21.098], [-3.682, -9.203, 21.103], [-0.781, -9.204, 21.101], [-6.284, -4.657, 21.715], [-3.385, -4.658, 21.718], [-0.486, -4.657, 21.719], [-5.036, -7.058, 21.929], [-2.132, -7.056, 21.929], [0.766, -7.056, 21.932], [-0.185, -0.254, 22.603], [-5.979, -0.254, 22.597], [-3.078, -0.254, 22.601], [-7.63, -2.648, 22.822], [-4.728, -2.648, 22.821], [-1.83, -2.647, 22.824], [-5.164, -9.399, 23.414], [-2.257, -9.399, 23.409], [0.639, -9.396, 23.42], [-6.494, -7.319, 23.739], [-3.598, -7.333, 23.722], [-0.697, -7.325, 23.731], [-4.834, -5.122, 24.011], [-1.932, -5.115, 24.022], [0.963, -5.118, 24.021], [-7.505, -1.202, 24.71], [-4.597, -1.195, 24.698], [-1.696, -1.205, 24.712], [-6.246, -3.469, 24.768], [-3.355, -3.467, 24.777], [-0.451, -3.467, 24.789], [1.943, -10.852, 25.428], [-3.851, -10.849, 25.4], [-0.942, -10.848, 25.412], [-5.082, -8.579, 25.6], [-2.167, -8.592, 25.595], [0.726, -8.589, 25.615], [-6.429, -6.6, 26.059], [-3.528, -6.59, 26.022], [-0.621, -6.587, 26.044]]}, "structure_relaxed_in_r2scan": {"lattice_angstrom": [[-8.692, 0.0, 0.0], [2.173, -11.292, 0.0], [0.144, -2.239, 44.199]], "species": ["Re", "Re", "Re", "Re", "Re", "Re", "Re", "Re", "Re", "Re", "Re", "Re", "Re", "Re", "Re", "P", "P", "P", "Re", "Re", "Re", "P", "P", "P", "P", "P", "P", "Se", "Se", "Se", "Se", "Cd", "Se", "Se", "Cd", "Cd", "Cd", "Cd", "Cd", "Se", "Se", "Se", "Se", "Se", "Se", "Cd", "Cd", "Cd", "Cd", "Cd", "Cd", "Se", "Se", "Se", "Se", "Se", "Se", "Cd", "Cd", "Cd", "Cd", "Cd", "Cd", "Se", "Se", "Se", "Se", "Se", "Se", "Cd", "Cd", "Cd", "Cd", "Cd", "Cd", "Se", "Se", "Se", "Se", "Se", "Se", "Cd", "Cd", "Cd", "Cd", "Cd", "Cd", "Se", "Se", "Se", "Se", "Se", "Se", "Cd", "Cd", "Cd", "Cd", "Cd", "Cd", "Se", "Se", "Se", "Se", "Se", "Se", "Cd", "Cd", "Cd", "Cd", "Cd", "Cd", "Se", "Se", "Se", "Se", "Se", "Se", "Cd", "Cd", "Cd", "Cd", "Cd", "Cd", "P", "P", "P", "P", "P", "P", "Re", "Re", "Re", "P", "P", "P", "Re", "Re", "Re", "Re", "Re", "Re", "Re", "Re", "Re", "Re", "Re", "Re", "Re", "Re", "Re", "Re", "Re", "Re", "P", "P", "P", "Re", "Re", "Re", "P", "P", "P", "P", "P", "P", "Re", "Re", "Re", "P", "P", "P", "Re", "Re", "Re", "Re", "Re", "Re", "Re", "Re", "Re", "Re", "Re", "Re", "Re", "Re", "Re", "Re", "Re", "Re", "P", "P", "P", "Re", "Re", "Re", "P", "P", "P", "P", "P", "P", "Re", "Re", "Re", "P", "P", "P", "Re", "Re", "Re"], "cartesian_positions_angstrom": [[-4.053, -11.124, -17.536], [-1.169, -11.124, -17.529], [1.728, -11.146, -17.503], [-4.95, -2.227, -17.384], [-2.058, -2.186, -17.354], [-7.853, -2.205, -17.369], [-0.871, -6.687, -16.697], [-3.768, -6.688, -16.727], [-6.664, -6.68, -16.66], [-2.454, -9.007, -16.343], [-5.362, -9.082, -16.4], [0.442, -9.06, -16.341], [-2.219, -4.501, -15.961], [-5.064, -4.482, -15.872], [0.65, -4.478, -15.874], [-6.406, -2.494, -15.543], [-0.602, -2.429, -15.514], [-3.514, -2.452, -15.496], [-4.751, -0.347, -15.384], [-7.564, -0.386, -15.259], [-1.883, -0.347, -15.214], [-5.186, -7.214, -14.902], [0.542, -7.172, -14.87], [-2.365, -6.968, -14.848], [1.861, -9.949, -14.591], [-1.178, -9.904, -14.556], [-3.941, -9.897, -14.54], [-4.517, -4.827, -13.066], [0.091, -4.661, -13.082], [-2.188, -1.19, -12.708], [-6.918, -1.111, -12.701], [-4.016, -7.677, -12.449], [-6.528, -9.049, -12.456], [-1.502, -9.06, -12.38], [-2.266, -3.784, -12.198], [0.308, -7.074, -12.04], [-4.557, -0.277, -11.882], [-6.5, -3.617, -11.878], [-0.267, -0.137, -11.317], [-4.252, -7.537, -9.598], [-2.169, -3.801, -9.458], [0.068, -7.456, -9.355], [-4.382, -0.014, -9.247], [-6.479, -3.793, -9.256], [-0.05, 0.019, -8.805], [-6.409, -8.611, -8.426], [-0.023, -4.981, -8.407], [-2.143, -8.726, -8.446], [-4.274, -5.105, -8.449], [-6.494, -1.31, -8.375], [-2.29, -1.384, -8.387], [-6.519, -8.782, -5.757], [0.0, -5.018, -5.757], [-2.173, -8.782, -5.757], [-4.346, -5.018, -5.757], [-6.519, -1.255, -5.757], [-2.173, -1.255, -5.757], [-4.346, -7.528, -4.877], [-6.519, -3.764, -4.877], [0.0, -7.528, -4.877], [-2.173, -3.764, -4.877], [-4.346, 0.0, -4.877], [0.0, 0.0, -4.877], [-4.346, -7.528, -2.212], [-6.519, -3.764, -2.212], [0.0, -7.528, -2.212], [-2.173, -3.764, -2.212], [-4.346, 0.0, -2.212], [0.0, 0.0, -2.212], [-6.519, -8.782, -1.332], [0.0, -5.018, -1.332], [-2.173, -8.782, -1.332], [-4.346, -5.018, -1.332], [-6.519, -1.255, -1.332], [-2.173, -1.255, -1.332], [-6.519, -8.782, 1.332], [0.0, -5.018, 1.332], [-2.173, -8.782, 1.332], [-4.346, -5.018, 1.332], [-6.519, -1.255, 1.332], [-2.173, -1.255, 1.332], [-4.346, -7.528, 2.212], [-6.519, -3.764, 2.212], [0.0, -7.528, 2.212], [-2.173, -3.764, 2.212], [-4.346, 0.0, 2.212], [0.0, 0.0, 2.212], [-4.346, -7.528, 4.877], [-6.519, -3.764, 4.877], [0.0, -7.528, 4.877], [-2.173, -3.764, 4.877], [-4.346, 0.0, 4.877], [0.0, 0.0, 4.877], [-6.519, -8.782, 5.757], [0.0, -5.018, 5.757], [-2.173, -8.782, 5.757], [-4.346, -5.018, 5.757], [-6.519, -1.255, 5.757], [-2.173, -1.255, 5.757], [-6.534, -8.841, 8.404], [-0.006, -4.934, 8.425], [-2.186, -8.802, 8.377], [-4.381, -4.949, 8.422], [-6.552, -1.242, 8.423], [-2.188, -1.222, 8.408], [-4.362, -7.504, 9.127], [-0.01, -7.491, 9.115], [-4.372, -0.019, 9.306], [-0.024, -0.054, 9.411], [-2.203, -3.711, 9.34], [-6.532, -3.708, 9.434], [-4.377, -7.471, 11.766], [-0.013, -7.446, 11.749], [-4.414, 0.062, 11.945], [-2.224, -3.493, 12.003], [-0.059, -0.096, 12.089], [-6.542, -3.584, 12.11], [-6.552, -8.776, 12.549], [-4.31, -4.943, 12.724], [-0.108, -4.922, 12.743], [-2.182, -8.653, 12.757], [-6.478, -1.024, 13.303], [-2.347, -0.963, 13.313], [-2.058, -6.465, 14.868], [0.825, -6.472, 14.943], [-4.934, -6.484, 14.966], [-3.74, -9.771, 15.098], [-0.842, -9.725, 15.109], [-6.591, -9.245, 15.212], [-3.467, -4.76, 15.754], [-0.568, -4.754, 15.758], [-6.365, -4.791, 15.755], [-4.705, -2.664, 15.833], [-7.641, -2.688, 15.83], [-1.816, -2.68, 15.847], [-6.03, -0.644, 16.249], [-3.049, -0.628, 16.252], [-0.2, -0.64, 16.322], [-0.674, -7.328, 16.728], [-6.462, -7.374, 16.787], [-3.535, -7.328, 16.746], [-2.283, -9.723, 17.023], [0.621, -9.693, 17.038], [-5.17, -9.717, 17.056], [-6.162, -2.91, 17.723], [-0.361, -2.895, 17.754], [-3.263, -2.897, 17.742], [-4.872, -5.303, 17.933], [0.901, -5.309, 17.938], [-1.991, -5.328, 17.948], [-7.47, -0.747, 18.56], [-4.571, -0.748, 18.546], [-1.674, -0.731, 18.56], [-6.652, -10.048, 18.906], [-3.745, -10.045, 18.908], [-0.861, -10.042, 18.898], [-5.003, -7.796, 19.118], [-2.115, -7.81, 19.112], [0.779, -7.797, 19.118], [-7.639, -3.862, 19.796], [-4.736, -3.862, 19.792], [-1.84, -3.855, 19.796], [-6.425, -6.161, 19.877], [-3.52, -6.163, 19.889], [-0.638, -6.166, 19.894], [-0.356, -2.213, 20.544], [-6.15, -2.217, 20.534], [-3.257, -2.214, 20.541], [-5.222, -11.272, 20.829], [-2.321, -11.278, 20.82], [0.577, -11.272, 20.83], [-6.544, -9.221, 21.091], [-3.644, -9.226, 21.095], [-0.752, -9.226, 21.094], [-6.274, -4.7, 21.738], [-3.381, -4.7, 21.747], [-0.481, -4.697, 21.749], [-5.003, -7.1, 21.942], [-2.105, -7.101, 21.939], [0.792, -7.097, 21.943], [-0.164, -0.259, 22.641], [-5.958, -0.265, 22.63], [-3.061, -0.264, 22.635], [-7.585, -2.656, 22.842], [-4.686, -2.652, 22.839], [-1.79, -2.651, 22.848], [-5.147, -9.43, 23.469], [-2.246, -9.433, 23.46], [0.654, -9.427, 23.473], [-6.464, -7.369, 23.755], [-3.567, -7.377, 23.748], [-0.671, -7.373, 23.753], [-4.811, -5.141, 24.021], [-1.91, -5.135, 24.038], [0.984, -5.14, 24.032], [-7.443, -1.202, 24.71], [-4.528, -1.208, 24.713], [-1.633, -1.206, 24.725], [-6.217, -3.488, 24.765], [-3.326, -3.484, 24.767], [-0.422, -3.479, 24.766], [2.01, -10.861, 25.472], [-3.78, -10.866, 25.443], [-0.878, -10.858, 25.461], [-5.067, -8.606, 25.645], [-2.147, -8.619, 25.628], [0.754, -8.612, 25.659], [-6.394, -6.618, 26.037], [-3.5, -6.615, 26.024], [-0.594, -6.612, 26.034]]}}, {"contact_face": "(100)", "contact_strains_percent": [-1.0, -2.4], "area_angstrom2": 114.5, "formula": "Cd47P48Re96Se56", "electron_barrier_eV": -0.41, "hole_barrier_eV": 1.82, "interface_energy_J_per_m2": 1.65, "rough_electron_barrier_at_the_opposite_face_eV": 0.45, "depth_of_the_deepest_atom_whose_bonding_differs_from_the_bulks_angstrom": 4.5, "k_mesh": [4, 4, 1], "largest_force_eV_per_angstrom": 0.055, "relaxation_settled": true, "thickest_mixed_layer_angstrom": 0.0, "contact_atoms": 144, "contact_atoms_over_3.6_angstrom_from_the_semiconductors": 110, "structure_from_the_learned_potential": {"lattice_angstrom": [[-2.173, 11.292, 0.0], [-8.692, -7.528, 0.0], [1.297, 7.257, 43.555]], "species": ["P", "P", "P", "P", "Re", "Re", "Re", "Re", "Re", "Re", "Re", "Re", "Re", "Re", "Re", "Re", "Re", "Re", "Re", "Re", "P", "P", "P", "P", "Re", "Re", "P", "P", "P", "P", "Re", "Re", "Re", "Re", "Re", "Re", "Se", "Se", "Se", "Se", "Se", "Se", "Se", "Cd", "Cd", "Cd", "Cd", "Cd", "Se", "Se", "Se", "Se", "Se", "Se", "Se", "Cd", "Cd", "Cd", "Cd", "Cd", "Cd", "Cd", "Se", "Se", "Se", "Se", "Se", "Se", "Se", "Cd", "Cd", "Cd", "Cd", "Cd", "Cd", "Cd", "Se", "Se", "Se", "Se", "Se", "Se", "Se", "Cd", "Cd", "Cd", "Cd", "Cd", "Cd", "Cd", "Se", "Se", "Se", "Se", "Se", "Se", "Se", "Cd", "Cd", "Cd", "Cd", "Cd", "Cd", "Cd", "Se", "Se", "Se", "Se", "Se", "Se", "Se", "Cd", "Cd", "Cd", "Cd", "Cd", "Cd", "Cd", "Se", "Se", "Se", "Se", "Se", "Se", "Se", "Cd", "Cd", "Cd", "Cd", "Cd", "Cd", "Cd", "Se", "Se", "Se", "Se", "Se", "Se", "Se", "Re", "Re", "Re", "Re", "Re", "Re", "P", "P", "P", "P", "Re", "Re", "P", "P", "P", "P", "Re", "Re", "Re", "Re", "Re", "Re", "Re", "Re", "Re", "Re", "Re", "Re", "Re", "Re", "Re", "Re", "P", "P", "P", "P", "P", "P", "P", "P", "Re", "Re", "Re", "Re", "Re", "Re", "Re", "Re", "Re", "Re", "Re", "Re", "Re", "Re", "Re", "Re", "P", "P", "P", "P", "P", "P", "P", "P", "Re", "Re", "Re", "Re", "Re", "Re", "Re", "Re", "Re", "Re", "Re", "Re", "Re", "Re", "Re", "Re", "P", "P", "P", "P", "P", "P", "P", "P", "Re", "Re", "Re", "Re", "Re", "Re", "Re", "Re", "Re", "Re", "Re", "Re", "Re", "Re", "Re", "Re", "P", "P", "P", "P"], "cartesian_positions_angstrom": [[-1.497, 3.461, -17.532], [-3.714, 1.541, -17.537], [-8.022, -2.195, -17.501], [-5.882, -0.322, -17.506], [-3.996, 6.329, -17.216], [-6.186, 4.432, -17.218], [-8.36, 2.573, -17.178], [-1.837, 8.211, -17.178], [-3.609, -2.888, -16.819], [-1.457, -1.031, -16.799], [-7.973, -6.656, -16.796], [-5.816, -4.79, -16.767], [-1.472, 5.609, -16.169], [-5.845, 1.83, -16.175], [-3.639, 3.692, -16.172], [-1.85, 1.625, -16.107], [-8.008, -0.031, -16.097], [-4.06, -0.243, -16.035], [-6.184, -2.119, -16.014], [-8.393, -3.982, -16.017], [-5.772, 6.168, -15.703], [-3.587, 7.993, -15.596], [-7.884, 4.276, -15.59], [-10.109, 2.389, -15.59], [-5.635, 3.979, -14.53], [-3.626, 5.741, -14.533], [-2.202, -0.115, -14.506], [-6.608, -3.868, -14.398], [-8.79, -5.8, -14.484], [-4.372, -1.998, -14.418], [-7.943, 2.133, -14.45], [-1.457, 7.734, -14.442], [-1.766, 3.638, -14.33], [-8.246, -1.925, -14.303], [-3.865, 1.789, -14.318], [-6.087, -0.04, -14.284], [-5.987, 2.164, -12.815], [-1.729, 5.73, -12.818], [-5.258, 5.594, -12.557], [-2.804, 8.744, -12.446], [-8.766, 3.614, -12.406], [-2.51, 2.366, -12.235], [-7.134, -1.12, -12.208], [-0.542, 0.106, -12.087], [-4.312, -0.414, -12.042], [-5.833, -5.076, -12.106], [-8.961, 0.934, -11.699], [-3.976, 4.241, -10.757], [-4.273, -0.156, -9.457], [-6.429, -3.955, -9.637], [-0.08, 0.023, -9.36], [-8.688, 0.094, -9.185], [-6.398, 3.74, -9.332], [-4.398, 7.482, -9.491], [-2.203, 3.854, -8.887], [-8.595, -5.036, -8.459], [-2.27, 6.49, -8.382], [-6.515, -1.388, -8.527], [-8.675, 2.643, -8.423], [-2.096, -1.44, -8.408], [-4.391, 2.312, -8.34], [-6.432, 6.244, -8.399], [-8.692, -5.018, -5.757], [-2.173, 6.273, -5.757], [-6.519, -1.255, -5.757], [-8.692, 2.509, -5.757], [-2.173, -1.255, -5.757], [-4.346, 2.509, -5.757], [-6.519, 6.273, -5.757], [-6.519, -3.764, -4.877], [-8.692, 0.0, -4.877], [-4.346, 0.0, -4.877], [-6.519, 3.764, -4.877], [0.0, 0.0, -4.877], [-2.173, 3.764, -4.877], [-4.346, 7.528, -4.877], [-6.519, -3.764, -2.212], [-8.692, 0.0, -2.212], [-4.346, 0.0, -2.212], [-6.519, 3.764, -2.212], [0.0, 0.0, -2.212], [-2.173, 3.764, -2.212], [-4.346, 7.528, -2.212], [-8.692, -5.018, -1.332], [-2.173, 6.273, -1.332], [-6.519, -1.255, -1.332], [-8.692, 2.509, -1.332], [-2.173, -1.255, -1.332], [-4.346, 2.509, -1.332], [-6.519, 6.273, -1.332], [-8.692, -5.018, 1.332], [-2.173, 6.273, 1.332], [-6.519, -1.255, 1.332], [-8.692, 2.509, 1.332], [-2.173, -1.255, 1.332], [-4.346, 2.509, 1.332], [-6.519, 6.273, 1.332], [-6.519, -3.764, 2.212], [-8.692, 0.0, 2.212], [-4.346, 0.0, 2.212], [-6.519, 3.764, 2.212], [0.0, 0.0, 2.212], [-2.173, 3.764, 2.212], [-4.346, 7.528, 2.212], [-6.519, -3.764, 4.877], [-8.692, 0.0, 4.877], [-4.346, 0.0, 4.877], [-6.519, 3.764, 4.877], [0.0, 0.0, 4.877], [-2.173, 3.764, 4.877], [-4.346, 7.528, 4.877], [-8.692, -5.018, 5.757], [-2.173, 6.273, 5.757], [-6.519, -1.255, 5.757], [-8.692, 2.509, 5.757], [-2.173, -1.255, 5.757], [-4.346, 2.509, 5.757], [-6.519, 6.273, 5.757], [-8.7, -5.041, 8.497], [-2.182, 6.285, 8.394], [-6.456, -1.15, 8.422], [-8.671, 2.324, 8.478], [-2.192, -1.47, 8.5], [-4.404, 2.573, 8.334], [-6.603, 6.372, 8.485], [-2.177, 11.182, 8.79], [-6.632, 3.829, 9.077], [-4.222, 0.063, 9.131], [-2.23, 3.783, 9.104], [-6.559, -3.647, 9.402], [-4.323, 7.262, 9.605], [-8.696, -0.303, 9.652], [-7.852, -2.416, 11.458], [-3.605, 1.331, 11.531], [-5.922, 3.857, 11.7], [-10.173, 0.595, 11.722], [-2.438, 4.516, 12.006], [-6.886, 0.801, 12.058], [-4.6, 6.975, 12.253], [-2.632, 2.478, 13.55], [-6.966, -1.304, 13.569], [-9.089, -3.151, 13.553], [-4.768, 0.614, 13.572], [-4.488, 4.703, 13.617], [-2.389, 6.606, 13.626], [-7.473, -5.089, 13.65], [-0.923, 0.552, 13.65], [-5.29, -3.252, 13.692], [-3.072, -1.354, 13.707], [-6.571, 2.694, 13.727], [-8.789, 0.78, 13.749], [-8.788, 3.032, 14.799], [-6.64, 4.96, 14.859], [-2.321, 8.722, 14.878], [-4.452, 6.819, 14.926], [-0.591, 2.345, 15.268], [-4.921, -1.447, 15.293], [-2.717, 0.435, 15.309], [-7.081, -3.358, 15.323], [-8.875, -1.264, 15.385], [-4.53, 2.508, 15.377], [-2.374, 4.422, 15.367], [-6.698, 0.61, 15.454], [-8.866, 5.29, 16.035], [-2.322, 10.961, 16.037], [-6.68, 7.19, 16.055], [-4.521, 9.072, 16.066], [-7.069, 3.237, 16.422], [-9.233, 1.36, 16.426], [-4.897, 5.108, 16.439], [-2.705, 7.01, 16.448], [-2.405, 2.263, 16.744], [-8.935, -3.41, 16.753], [-4.561, 0.35, 16.756], [-6.749, -1.529, 16.759], [-4.812, 2.82, 17.753], [-6.989, 0.955, 17.773], [-9.148, -0.936, 17.759], [-2.65, 4.725, 17.733], [-2.254, -0.116, 17.99], [-4.434, -2.0, 17.998], [-6.605, -3.888, 17.992], [-8.779, -5.762, 17.976], [-6.996, 5.346, 18.118], [-9.165, 3.469, 18.117], [-2.641, 9.118, 18.126], [-4.817, 7.226, 18.129], [-2.631, 2.516, 19.056], [-4.802, 0.631, 19.064], [-6.98, -1.255, 19.067], [-9.156, -3.136, 19.061], [-4.453, 4.607, 19.191], [-6.624, 2.734, 19.199], [-8.803, 0.847, 19.199], [-2.279, 6.491, 19.193], [-0.459, 0.011, 19.445], [-2.632, -1.879, 19.446], [-4.806, -3.765, 19.45], [-6.988, -5.645, 19.447], [-6.724, 5.04, 20.496], [-8.895, 3.156, 20.497], [-2.381, 8.801, 20.498], [-4.554, 6.917, 20.5], [-2.739, 0.44, 20.827], [-4.912, -1.445, 20.835], [-7.086, -3.326, 20.83], [-0.567, 2.32, 20.826], [-4.549, 2.531, 21.001], [-6.722, 0.649, 20.999], [-8.899, -1.236, 20.999], [-2.381, 4.41, 20.998], [-2.376, 10.999, 21.791], [-4.555, 9.114, 21.796], [-6.725, 7.234, 21.801], [-8.894, 5.356, 21.796], [-4.916, 5.142, 21.97], [-7.083, 3.264, 21.967], [-9.259, 1.378, 21.963], [-2.743, 7.02, 21.964], [-2.379, 2.218, 22.297], [-4.552, 0.337, 22.298], [-6.728, -1.545, 22.298], [-8.901, -3.427, 22.294], [-4.814, 2.836, 23.352], [-6.977, 0.952, 23.347], [-9.16, -0.94, 23.346], [-2.645, 4.714, 23.348], [-2.282, -0.096, 23.592], [-4.459, -1.978, 23.61], [-6.622, -3.855, 23.609], [-8.796, -5.739, 23.594], [-6.975, 5.336, 23.743], [-9.144, 3.45, 23.721], [-2.634, 9.092, 23.717], [-4.811, 7.211, 23.738], [-2.647, 2.525, 24.672], [-4.818, 0.645, 24.679], [-6.985, -1.243, 24.678], [-9.159, -3.119, 24.673], [-4.429, 4.581, 24.829], [-6.602, 2.702, 24.825], [-8.769, 0.814, 24.802], [-2.258, 6.464, 24.815], [-0.448, -0.015, 25.007], [-2.637, -1.878, 25.032], [-4.812, -3.756, 25.062], [-6.98, -5.643, 25.036]]}, "structure_relaxed_in_r2scan": {"lattice_angstrom": [[-2.173, 11.292, 0.0], [-8.692, -7.528, 0.0], [1.288, 7.271, 43.564]], "species": ["P", "P", "P", "P", "Re", "Re", "Re", "Re", "Re", "Re", "Re", "Re", "Re", "Re", "Re", "Re", "Re", "Re", "Re", "Re", "P", "P", "P", "P", "Re", "Re", "P", "P", "P", "P", "Re", "Re", "Re", "Re", "Re", "Re", "Se", "Se", "Se", "Se", "Se", "Se", "Se", "Cd", "Cd", "Cd", "Cd", "Cd", "Se", "Se", "Se", "Se", "Se", "Se", "Se", "Cd", "Cd", "Cd", "Cd", "Cd", "Cd", "Cd", "Se", "Se", "Se", "Se", "Se", "Se", "Se", "Cd", "Cd", "Cd", "Cd", "Cd", "Cd", "Cd", "Se", "Se", "Se", "Se", "Se", "Se", "Se", "Cd", "Cd", "Cd", "Cd", "Cd", "Cd", "Cd", "Se", "Se", "Se", "Se", "Se", "Se", "Se", "Cd", "Cd", "Cd", "Cd", "Cd", "Cd", "Cd", "Se", "Se", "Se", "Se", "Se", "Se", "Se", "Cd", "Cd", "Cd", "Cd", "Cd", "Cd", "Cd", "Se", "Se", "Se", "Se", "Se", "Se", "Se", "Cd", "Cd", "Cd", "Cd", "Cd", "Cd", "Cd", "Se", "Se", "Se", "Se", "Se", "Se", "Se", "Re", "Re", "Re", "Re", "Re", "Re", "P", "P", "P", "P", "Re", "Re", "P", "P", "P", "P", "Re", "Re", "Re", "Re", "Re", "Re", "Re", "Re", "Re", "Re", "Re", "Re", "Re", "Re", "Re", "Re", "P", "P", "P", "P", "P", "P", "P", "P", "Re", "Re", "Re", "Re", "Re", "Re", "Re", "Re", "Re", "Re", "Re", "Re", "Re", "Re", "Re", "Re", "P", "P", "P", "P", "P", "P", "P", "P", "Re", "Re", "Re", "Re", "Re", "Re", "Re", "Re", "Re", "Re", "Re", "Re", "Re", "Re", "Re", "Re", "P", "P", "P", "P", "P", "P", "P", "P", "Re", "Re", "Re", "Re", "Re", "Re", "Re", "Re", "Re", "Re", "Re", "Re", "Re", "Re", "Re", "Re", "P", "P", "P", "P"], "cartesian_positions_angstrom": [[-1.497, 3.456, -17.539], [-3.71, 1.563, -17.556], [-8.037, -2.199, -17.519], [-5.894, -0.312, -17.532], [-4.0, 6.337, -17.236], [-6.203, 4.429, -17.23], [-8.358, 2.577, -17.189], [-1.847, 8.206, -17.181], [-3.631, -2.875, -16.883], [-1.476, -1.021, -16.872], [-7.982, -6.653, -16.851], [-5.826, -4.766, -16.833], [-1.512, 5.622, -16.252], [-5.85, 1.853, -16.237], [-3.649, 3.694, -16.208], [-1.848, 1.614, -16.111], [-8.007, -0.038, -16.172], [-4.065, -0.239, -16.073], [-6.192, -2.131, -16.039], [-8.388, -3.957, -15.988], [-5.804, 6.203, -15.747], [-3.621, 8.027, -15.626], [-7.912, 4.295, -15.609], [-10.136, 2.432, -15.636], [-5.657, 4.018, -14.572], [-3.673, 5.766, -14.579], [-2.225, -0.147, -14.533], [-6.493, -3.957, -14.527], [-8.782, -5.83, -14.519], [-4.332, -2.006, -14.488], [-7.966, 2.125, -14.48], [-1.45, 7.761, -14.463], [-1.803, 3.67, -14.352], [-8.294, -1.849, -14.324], [-3.889, 1.779, -14.318], [-6.094, -0.039, -14.297], [-6.004, 2.181, -12.868], [-1.768, 5.731, -12.864], [-5.302, 5.648, -12.58], [-2.765, 8.694, -12.414], [-8.739, 3.597, -12.357], [-2.46, 2.359, -12.282], [-7.047, -1.283, -12.273], [-0.507, 0.053, -12.113], [-4.286, -0.214, -12.048], [-5.839, -5.053, -12.082], [-8.9, 0.873, -11.722], [-3.969, 4.292, -10.81], [-4.286, -0.141, -9.422], [-6.435, -3.965, -9.596], [-0.078, 0.017, -9.353], [-8.659, 0.084, -9.186], [-6.385, 3.727, -9.329], [-4.389, 7.486, -9.464], [-2.204, 3.858, -8.93], [-8.619, -5.042, -8.466], [-2.25, 6.485, -8.393], [-6.508, -1.403, -8.536], [-8.672, 2.65, -8.442], [-2.106, -1.422, -8.413], [-4.374, 2.322, -8.347], [-6.421, 6.221, -8.4], [-8.692, -5.018, -5.757], [-2.173, 6.273, -5.757], [-6.519, -1.255, -5.757], [-8.692, 2.509, -5.757], [-2.173, -1.255, -5.757], [-4.346, 2.509, -5.757], [-6.519, 6.273, -5.757], [-6.519, -3.764, -4.877], [-8.692, 0.0, -4.877], [-4.346, 0.0, -4.877], [-6.519, 3.764, -4.877], [0.0, 0.0, -4.877], [-2.173, 3.764, -4.877], [-4.346, 7.528, -4.877], [-6.519, -3.764, -2.212], [-8.692, 0.0, -2.212], [-4.346, 0.0, -2.212], [-6.519, 3.764, -2.212], [0.0, 0.0, -2.212], [-2.173, 3.764, -2.212], [-4.346, 7.528, -2.212], [-8.692, -5.018, -1.332], [-2.173, 6.273, -1.332], [-6.519, -1.255, -1.332], [-8.692, 2.509, -1.332], [-2.173, -1.255, -1.332], [-4.346, 2.509, -1.332], [-6.519, 6.273, -1.332], [-8.692, -5.018, 1.332], [-2.173, 6.273, 1.332], [-6.519, -1.255, 1.332], [-8.692, 2.509, 1.332], [-2.173, -1.255, 1.332], [-4.346, 2.509, 1.332], [-6.519, 6.273, 1.332], [-6.519, -3.764, 2.212], [-8.692, 0.0, 2.212], [-4.346, 0.0, 2.212], [-6.519, 3.764, 2.212], [0.0, 0.0, 2.212], [-2.173, 3.764, 2.212], [-4.346, 7.528, 2.212], [-6.519, -3.764, 4.877], [-8.692, 0.0, 4.877], [-4.346, 0.0, 4.877], [-6.519, 3.764, 4.877], [0.0, 0.0, 4.877], [-2.173, 3.764, 4.877], [-4.346, 7.528, 4.877], [-8.692, -5.018, 5.757], [-2.173, 6.273, 5.757], [-6.519, -1.255, 5.757], [-8.692, 2.509, 5.757], [-2.173, -1.255, 5.757], [-4.346, 2.509, 5.757], [-6.519, 6.273, 5.757], [-8.686, -5.05, 8.495], [-2.147, 6.266, 8.39], [-6.446, -1.194, 8.414], [-8.657, 2.306, 8.464], [-2.181, -1.45, 8.478], [-4.339, 2.569, 8.341], [-6.555, 6.311, 8.467], [-2.151, 11.175, 8.801], [-6.569, 3.743, 9.127], [-4.25, 0.058, 9.14], [-2.189, 3.785, 9.238], [-6.501, -3.708, 9.397], [-4.287, 7.288, 9.574], [-8.666, -0.326, 9.677], [-7.796, -2.464, 11.467], [-3.437, 1.11, 11.565], [-6.233, 4.118, 11.773], [-10.192, 0.61, 11.718], [-2.495, 4.505, 11.989], [-6.892, 0.84, 12.062], [-4.606, 7.055, 12.242], [-2.678, 2.491, 13.536], [-6.997, -1.259, 13.538], [-9.132, -3.101, 13.522], [-4.805, 0.678, 13.55], [-4.559, 4.782, 13.599], [-2.424, 6.616, 13.599], [-7.478, -5.051, 13.637], [-0.921, 0.529, 13.703], [-5.29, -3.279, 13.707], [-2.972, -1.388, 13.781], [-6.63, 2.743, 13.743], [-8.822, 0.871, 13.749], [-8.827, 3.078, 14.794], [-6.672, 5.002, 14.874], [-2.334, 8.758, 14.853], [-4.496, 6.85, 14.902], [-0.608, 2.372, 15.229], [-4.927, -1.411, 15.189], [-2.733, 0.446, 15.296], [-7.091, -3.33, 15.288], [-8.889, -1.237, 15.353], [-4.548, 2.53, 15.37], [-2.414, 4.456, 15.393], [-6.733, 0.641, 15.484], [-8.886, 5.316, 16.039], [-2.352, 10.984, 16.066], [-6.698, 7.224, 16.061], [-4.535, 9.098, 16.096], [-7.093, 3.246, 16.417], [-9.245, 1.386, 16.416], [-4.908, 5.128, 16.421], [-2.726, 7.028, 16.41], [-2.412, 2.279, 16.732], [-8.947, -3.382, 16.73], [-4.592, 0.371, 16.726], [-6.747, -1.5, 16.725], [-4.8, 2.806, 17.753], [-6.967, 0.932, 17.797], [-9.134, -0.946, 17.744], [-2.626, 4.701, 17.754], [-2.252, -0.118, 17.969], [-4.428, -2.003, 17.95], [-6.602, -3.89, 17.962], [-8.774, -5.765, 17.946], [-6.987, 5.34, 18.138], [-9.152, 3.465, 18.143], [-2.63, 9.105, 18.15], [-4.806, 7.21, 18.146], [-2.624, 2.505, 19.035], [-4.795, 0.615, 19.031], [-6.97, -1.269, 19.03], [-9.144, -3.145, 19.032], [-4.448, 4.601, 19.18], [-6.616, 2.73, 19.196], [-8.799, 0.838, 19.192], [-2.268, 6.49, 19.174], [-0.452, 0.002, 19.425], [-2.627, -1.887, 19.422], [-4.799, -3.763, 19.425], [-6.984, -5.647, 19.43], [-6.726, 5.045, 20.496], [-8.897, 3.16, 20.502], [-2.381, 8.811, 20.503], [-4.557, 6.927, 20.504], [-2.733, 0.433, 20.798], [-4.907, -1.447, 20.798], [-7.082, -3.33, 20.798], [-0.558, 2.317, 20.792], [-4.554, 2.533, 21.002], [-6.722, 0.646, 21.0], [-8.9, -1.234, 20.992], [-2.382, 4.409, 20.996], [-2.384, 11.003, 21.76], [-4.56, 9.116, 21.761], [-6.731, 7.238, 21.768], [-8.898, 5.354, 21.765], [-4.909, 5.137, 21.962], [-7.078, 3.259, 21.965], [-9.252, 1.376, 21.964], [-2.736, 7.021, 21.957], [-2.376, 2.22, 22.26], [-4.554, 0.342, 22.263], [-6.727, -1.542, 22.264], [-8.902, -3.423, 22.26], [-4.803, 2.818, 23.347], [-6.97, 0.942, 23.34], [-9.141, -0.951, 23.334], [-2.63, 4.7, 23.334], [-2.273, -0.099, 23.57], [-4.453, -1.981, 23.578], [-6.616, -3.857, 23.576], [-8.794, -5.747, 23.564], [-6.968, 5.326, 23.736], [-9.138, 3.438, 23.725], [-2.622, 9.08, 23.717], [-4.802, 7.203, 23.728], [-2.632, 2.512, 24.609], [-4.817, 0.639, 24.626], [-6.977, -1.254, 24.627], [-9.155, -3.126, 24.62], [-4.426, 4.581, 24.81], [-6.604, 2.707, 24.823], [-8.77, 0.814, 24.798], [-2.256, 6.47, 24.791], [-0.437, -0.021, 24.987], [-2.624, -1.894, 24.989], [-4.804, -3.764, 25.022], [-6.967, -5.653, 24.982]]}}, {"contact_face": "(001)", "contact_strains_percent": [4.1, -3.5], "area_angstrom2": 98.1, "formula": "Cd41P30Re53Se45", "electron_barrier_eV": -0.05, "hole_barrier_eV": 1.46, "interface_energy_J_per_m2": 1.53, "rough_electron_barrier_at_the_opposite_face_eV": 1.24, "depth_of_the_deepest_atom_whose_bonding_differs_from_the_bulks_angstrom": 3.4, "k_mesh": [4, 2, 1], "largest_force_eV_per_angstrom": 0.076, "relaxation_settled": true, "thickest_mixed_layer_angstrom": 0.0, "contact_atoms": 83, "contact_atoms_over_3.6_angstrom_from_the_semiconductors": 47, "structure_from_the_learned_potential": {"lattice_angstrom": [[-8.692, 0.0, 0.0], [2.173, -11.292, 0.0], [-1.399, 3.515, 37.171]], "species": ["P", "P", "P", "P", "P", "P", "Re", "Re", "Re", "Re", "Re", "Re", "Re", "Re", "Re", "Re", "Re", "Re", "P", "P", "P", "P", "P", "P", "Re", "Re", "Re", "Re", "Re", "Re", "Se", "Se", "Se", "Cd", "Cd", "Se", "Se", "Se", "Cd", "Cd", "Cd", "Se", "Se", "Se", "Se", "Se", "Se", "Cd", "Cd", "Cd", "Cd", "Cd", "Cd", "Se", "Se", "Se", "Se", "Se", "Se", "Cd", "Cd", "Cd", "Cd", "Cd", "Cd", "Se", "Se", "Se", "Se", "Se", "Se", "Cd", "Cd", "Cd", "Cd", "Cd", "Cd", "Se", "Se", "Se", "Se", "Se", "Se", "Cd", "Cd", "Cd", "Cd", "Cd", "Cd", "Se", "Se", "Se", "Se", "Se", "Se", "Cd", "Cd", "Cd", "Cd", "Cd", "Cd", "Se", "Se", "Se", "Se", "Se", "Se", "Cd", "Cd", "Cd", "Cd", "Cd", "Cd", "Se", "Se", "Se", "P", "P", "P", "P", "P", "P", "Re", "Re", "Re", "Re", "Re", "Re", "Re", "Re", "Re", "Re", "Re", "P", "P", "P", "P", "P", "P", "Re", "Re", "Re", "Re", "Re", "Re", "Re", "Re", "Re", "Re", "Re", "Re", "P", "P", "P", "P", "P", "P", "Re", "Re", "Re", "Re", "Re", "Re", "Re", "Re", "Re", "Re", "Re", "Re"], "cartesian_positions_angstrom": [[-7.446, -0.102, -17.425], [0.866, -5.777, -17.433], [-4.907, -5.771, -17.416], [-1.649, -0.126, -17.39], [-4.518, -0.096, -17.398], [-2.011, -5.736, -17.381], [-4.748, -2.49, -17.006], [-7.667, -2.488, -17.007], [-5.143, -8.157, -16.987], [-2.21, -8.114, -16.968], [0.671, -8.164, -16.967], [-1.874, -2.527, -16.928], [-6.292, -4.38, -15.786], [-3.738, -10.016, -15.77], [-0.861, -10.052, -15.756], [-6.656, -10.102, -15.698], [-3.428, -4.477, -15.691], [-0.471, -4.451, -15.668], [-6.176, -1.105, -15.477], [-6.531, -6.799, -15.39], [-0.399, -1.258, -15.341], [-3.298, -1.186, -15.31], [-3.615, -6.888, -15.288], [-0.771, -6.86, -15.263], [-4.869, -2.71, -14.344], [-7.561, -2.692, -14.309], [-5.192, -8.327, -14.275], [0.754, -8.3, -14.253], [-1.946, -2.784, -14.208], [-2.217, -8.397, -14.181], [-6.533, -10.16, -13.174], [-3.565, -4.424, -13.166], [-0.242, -4.344, -13.12], [-3.59, -10.535, -12.869], [-0.734, -10.416, -12.797], [-6.542, -6.856, -12.521], [-6.099, -1.798, -12.261], [-2.279, -1.476, -12.05], [-0.699, -7.536, -11.82], [-3.73, -7.628, -11.821], [0.156, -1.308, -11.239], [-0.1, -7.456, -9.292], [-2.167, -11.222, -9.519], [-4.282, -7.45, -9.293], [-2.191, -3.761, -9.451], [-6.588, -3.762, -9.414], [-8.619, -0.031, -9.011], [-6.531, -8.682, -8.523], [-0.056, -4.846, -8.412], [-2.192, -8.879, -8.391], [-4.371, -4.831, -8.457], [-6.293, -1.342, -8.406], [-2.304, -1.309, -8.452], [-6.519, -8.782, -5.757], [0.0, -5.018, -5.757], [-2.173, -8.782, -5.757], [-4.346, -5.018, -5.757], [-6.519, -1.255, -5.757], [-2.173, -1.255, -5.757], [-4.346, -7.528, -4.877], [-6.519, -3.764, -4.877], [0.0, -7.528, -4.877], [-2.173, -3.764, -4.877], [-4.346, 0.0, -4.877], [0.0, 0.0, -4.877], [-4.346, -7.528, -2.212], [-6.519, -3.764, -2.212], [0.0, -7.528, -2.212], [-2.173, -3.764, -2.212], [-4.346, 0.0, -2.212], [0.0, 0.0, -2.212], [-6.519, -8.782, -1.332], [0.0, -5.018, -1.332], [-2.173, -8.782, -1.332], [-4.346, -5.018, -1.332], [-6.519, -1.255, -1.332], [-2.173, -1.255, -1.332], [-6.519, -8.782, 1.332], [0.0, -5.018, 1.332], [-2.173, -8.782, 1.332], [-4.346, -5.018, 1.332], [-6.519, -1.255, 1.332], [-2.173, -1.255, 1.332], [-4.346, -7.528, 2.212], [-6.519, -3.764, 2.212], [0.0, -7.528, 2.212], [-2.173, -3.764, 2.212], [-4.346, 0.0, 2.212], [0.0, 0.0, 2.212], [-4.346, -7.528, 4.877], [-6.519, -3.764, 4.877], [0.0, -7.528, 4.877], [-2.173, -3.764, 4.877], [-4.346, 0.0, 4.877], [0.0, 0.0, 4.877], [-6.519, -8.782, 5.757], [0.0, -5.018, 5.757], [-2.173, -8.782, 5.757], [-4.346, -5.018, 5.757], [-6.519, -1.255, 5.757], [-2.173, -1.255, 5.757], [-6.649, -8.807, 8.407], [0.017, -4.848, 8.442], [-2.318, -8.8, 8.484], [-4.388, -5.094, 8.523], [-6.236, -1.195, 8.368], [-2.118, -1.202, 8.408], [-0.154, -7.404, 8.83], [0.167, -0.083, 8.94], [-2.246, -3.692, 9.319], [-4.528, -7.609, 9.492], [-6.434, -3.601, 9.516], [-1.956, -11.215, 9.633], [-7.129, -0.441, 11.56], [0.897, -6.477, 11.742], [-2.404, -6.559, 11.769], [-7.951, -3.262, 11.889], [-2.125, -3.168, 11.904], [-5.172, -8.574, 11.935], [-5.038, -3.27, 11.919], [-1.693, -11.169, 12.184], [-0.118, -9.666, 12.676], [-0.713, -4.802, 12.934], [-6.508, -10.29, 12.986], [-3.782, -10.195, 13.046], [-6.5, -4.752, 13.058], [-3.561, -4.687, 13.076], [-0.629, -2.124, 13.572], [-3.542, -1.996, 13.589], [-6.456, -2.052, 13.57], [-0.821, -7.566, 13.653], [-3.738, -7.637, 13.692], [-6.634, -7.629, 13.707], [-5.175, -6.117, 14.729], [-7.867, -0.534, 14.742], [-4.95, -0.504, 14.757], [-1.985, -0.584, 14.74], [0.606, -6.174, 14.87], [-2.289, -6.164, 14.892], [-5.016, -3.765, 15.171], [-2.394, -9.354, 15.21], [-2.107, -3.778, 15.142], [0.467, -9.475, 15.073], [-7.913, -3.782, 15.114], [-5.301, -9.421, 15.188], [-3.464, -1.79, 16.411], [-0.868, -7.441, 16.428], [-0.562, -1.753, 16.394], [-6.685, -7.454, 16.444], [-6.362, -1.75, 16.377], [-3.783, -7.443, 16.443], [-3.624, -5.073, 16.88], [-1.04, -10.71, 16.837], [-0.712, -5.06, 16.839], [1.848, -10.691, 16.841], [-6.493, -5.08, 16.842], [-3.937, -10.698, 16.877], [-5.043, -3.593, 17.933], [-2.449, -9.257, 17.966], [-2.131, -3.609, 17.932], [0.428, -9.259, 17.952], [-7.926, -3.616, 17.91], [-5.369, -9.26, 17.957], [-4.835, -0.808, 18.631], [-2.274, -6.424, 18.662], [-1.953, -0.802, 18.645], [0.597, -6.432, 18.66], [-7.736, -0.81, 18.631], [-5.181, -6.434, 18.656]]}, "structure_relaxed_in_r2scan": {"lattice_angstrom": [[-8.692, 0.0, 0.0], [2.173, -11.292, 0.0], [-1.395, 3.581, 37.208]], "species": ["P", "P", "P", "P", "P", "P", "Re", "Re", "Re", "Re", "Re", "Re", "Re", "Re", "Re", "Re", "Re", "Re", "P", "P", "P", "P", "P", "P", "Re", "Re", "Re", "Re", "Re", "Re", "Se", "Se", "Se", "Cd", "Cd", "Se", "Se", "Se", "Cd", "Cd", "Cd", "Se", "Se", "Se", "Se", "Se", "Se", "Cd", "Cd", "Cd", "Cd", "Cd", "Cd", "Se", "Se", "Se", "Se", "Se", "Se", "Cd", "Cd", "Cd", "Cd", "Cd", "Cd", "Se", "Se", "Se", "Se", "Se", "Se", "Cd", "Cd", "Cd", "Cd", "Cd", "Cd", "Se", "Se", "Se", "Se", "Se", "Se", "Cd", "Cd", "Cd", "Cd", "Cd", "Cd", "Se", "Se", "Se", "Se", "Se", "Se", "Cd", "Cd", "Cd", "Cd", "Cd", "Cd", "Se", "Se", "Se", "Se", "Se", "Se", "Cd", "Cd", "Cd", "Cd", "Cd", "Cd", "Se", "Se", "Se", "P", "P", "P", "P", "P", "P", "Re", "Re", "Re", "Re", "Re", "Re", "Re", "Re", "Re", "Re", "Re", "P", "P", "P", "P", "P", "P", "Re", "Re", "Re", "Re", "Re", "Re", "Re", "Re", "Re", "Re", "Re", "Re", "P", "P", "P", "P", "P", "P", "Re", "Re", "Re", "Re", "Re", "Re", "Re", "Re", "Re", "Re", "Re", "Re"], "cartesian_positions_angstrom": [[-7.427, -0.12, -17.374], [0.855, -5.817, -17.443], [-4.91, -5.782, -17.416], [-1.658, -0.135, -17.378], [-4.537, -0.113, -17.344], [-2.013, -5.753, -17.381], [-4.731, -2.497, -17.018], [-7.669, -2.502, -17.025], [-5.134, -8.158, -17.026], [-2.214, -8.117, -16.987], [0.665, -8.191, -16.997], [-1.852, -2.536, -16.968], [-6.276, -4.353, -15.807], [-3.752, -10.05, -15.848], [-0.885, -10.065, -15.809], [-6.656, -10.09, -15.716], [-3.389, -4.473, -15.743], [-0.472, -4.473, -15.731], [-6.19, -1.094, -15.369], [-6.518, -6.784, -15.387], [-0.399, -1.246, -15.331], [-3.29, -1.214, -15.293], [-3.595, -6.882, -15.287], [-0.76, -6.863, -15.268], [-4.86, -2.738, -14.368], [-7.59, -2.706, -14.337], [-5.19, -8.307, -14.32], [0.78, -8.278, -14.292], [-1.914, -2.808, -14.258], [-2.19, -8.393, -14.215], [-6.517, -10.155, -13.174], [-3.558, -4.471, -13.206], [-0.212, -4.407, -13.164], [-3.601, -10.529, -12.921], [-0.719, -10.445, -12.826], [-6.543, -6.864, -12.522], [-6.121, -1.792, -12.307], [-2.262, -1.524, -12.056], [-0.694, -7.523, -11.846], [-3.732, -7.601, -11.859], [0.155, -1.398, -11.145], [-0.093, -7.449, -9.304], [-2.169, -11.212, -9.505], [-4.291, -7.436, -9.314], [-2.2, -3.744, -9.406], [-6.607, -3.729, -9.412], [-8.635, -0.005, -8.98], [-6.529, -8.661, -8.511], [-0.06, -4.847, -8.404], [-2.197, -8.857, -8.388], [-4.391, -4.826, -8.456], [-6.307, -1.309, -8.395], [-2.311, -1.284, -8.436], [-6.519, -8.782, -5.757], [0.0, -5.018, -5.757], [-2.173, -8.782, -5.757], [-4.346, -5.018, -5.757], [-6.519, -1.255, -5.757], [-2.173, -1.255, -5.757], [-4.346, -7.528, -4.877], [-6.519, -3.764, -4.877], [0.0, -7.528, -4.877], [-2.173, -3.764, -4.877], [-4.346, 0.0, -4.877], [0.0, 0.0, -4.877], [-4.346, -7.528, -2.212], [-6.519, -3.764, -2.212], [0.0, -7.528, -2.212], [-2.173, -3.764, -2.212], [-4.346, 0.0, -2.212], [0.0, 0.0, -2.212], [-6.519, -8.782, -1.332], [0.0, -5.018, -1.332], [-2.173, -8.782, -1.332], [-4.346, -5.018, -1.332], [-6.519, -1.255, -1.332], [-2.173, -1.255, -1.332], [-6.519, -8.782, 1.332], [0.0, -5.018, 1.332], [-2.173, -8.782, 1.332], [-4.346, -5.018, 1.332], [-6.519, -1.255, 1.332], [-2.173, -1.255, 1.332], [-4.346, -7.528, 2.212], [-6.519, -3.764, 2.212], [0.0, -7.528, 2.212], [-2.173, -3.764, 2.212], [-4.346, 0.0, 2.212], [0.0, 0.0, 2.212], [-4.346, -7.528, 4.877], [-6.519, -3.764, 4.877], [0.0, -7.528, 4.877], [-2.173, -3.764, 4.877], [-4.346, 0.0, 4.877], [0.0, 0.0, 4.877], [-6.519, -8.782, 5.757], [0.0, -5.018, 5.757], [-2.173, -8.782, 5.757], [-4.346, -5.018, 5.757], [-6.519, -1.255, 5.757], [-2.173, -1.255, 5.757], [-6.607, -8.816, 8.409], [0.011, -4.88, 8.438], [-2.26, -8.814, 8.483], [-4.374, -5.114, 8.514], [-6.235, -1.235, 8.37], [-2.122, -1.224, 8.404], [-0.103, -7.434, 8.951], [0.163, -0.104, 8.922], [-2.244, -3.715, 9.343], [-4.463, -7.634, 9.492], [-6.448, -3.67, 9.482], [-1.967, -11.246, 9.62], [-7.218, -0.508, 11.569], [0.912, -6.452, 11.72], [-2.43, -6.572, 11.743], [-8.027, -3.263, 11.859], [-2.103, -3.164, 11.916], [-5.21, -8.645, 11.93], [-5.01, -3.242, 11.909], [-1.772, -11.203, 12.184], [-0.19, -9.695, 12.67], [-0.714, -4.809, 12.984], [-6.632, -10.326, 13.019], [-3.885, -10.255, 13.069], [-6.498, -4.703, 13.033], [-3.569, -4.69, 13.087], [-0.608, -2.079, 13.626], [-3.525, -1.974, 13.657], [-6.433, -2.019, 13.64], [-0.852, -7.582, 13.62], [-3.746, -7.674, 13.688], [-6.647, -7.62, 13.719], [-5.154, -6.068, 14.607], [-7.807, -0.483, 14.694], [-4.927, -0.472, 14.749], [-1.974, -0.525, 14.71], [0.593, -6.18, 14.848], [-2.293, -6.147, 14.842], [-5.01, -3.748, 15.168], [-2.435, -9.338, 15.225], [-2.116, -3.786, 15.152], [0.451, -9.432, 15.096], [-7.911, -3.792, 15.106], [-5.335, -9.432, 15.213], [-3.451, -1.785, 16.449], [-0.894, -7.406, 16.427], [-0.568, -1.748, 16.396], [-6.703, -7.455, 16.464], [-6.328, -1.718, 16.435], [-3.799, -7.418, 16.434], [-3.599, -5.043, 16.867], [-1.054, -10.698, 16.836], [-0.709, -5.037, 16.85], [1.85, -10.701, 16.858], [-6.48, -5.074, 16.86], [-3.933, -10.669, 16.865], [-5.019, -3.561, 17.936], [-2.451, -9.215, 17.96], [-2.115, -3.561, 17.947], [0.429, -9.233, 17.938], [-7.911, -3.576, 17.906], [-5.37, -9.233, 17.974], [-4.834, -0.771, 18.639], [-2.292, -6.412, 18.662], [-1.946, -0.773, 18.648], [0.608, -6.424, 18.678], [-7.751, -0.797, 18.632], [-5.188, -6.412, 18.644]]}}], "notes_on_the_results": {"notes": ["in cells 2 and 3 the two interfaces together are rich in the semiconductor's anions, as the search could choose among a face's endings and add atoms; a real contact with fewer to draw on could have another barrier", "the chemical potentials given are in the middle of the range that the two crystals allow; the search could add or remove atoms at those, as if from a reservoir, and the interface energy includes what that gained; had the two crystals been their only source, with pure elements left over, the same cells would give about 1.9 J/m², or less if those elements reacted in turn", "at electron barriers under 0.16 eV the Fermi level is inside r²SCAN's own conduction band, whose electrons may hold the barrier up", "the calculated gap is 0.2 to 0.4 eV narrower than the measured one"]}, "run_times": ["structure search with the learned potential PET-MAD, 3 runs (169 to 247 atoms): 856 to 1,164 s each on 16 vCPUs (AMD EPYC).", "r²SCAN relaxation in our DFT code, 2 runs (210 to 247 atoms): 510 to 644 s each on 60 vCPUs (AMD EPYC).", "r²SCAN single point in our DFT code (210 atoms): 490 s on 60 vCPUs (AMD EPYC).", "r²SCAN single point in our DFT code, 2 runs (169 to 247 atoms): 136 to 740 s each on 60 vCPUs (AMD EPYC).", "r²SCAN relaxation in our DFT code (169 atoms): 553 s on 16 vCPUs (AMD EPYC)."]}